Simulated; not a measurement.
{"formula": "Ca4GeSe5", "space_group": "I4", "property": "phonon spectrum", "method": {"name": "harmonic phonons by finite displacements in r²SCAN+rVV10", "program": "The DFT code for the forces and phonopy 4.13 for the interpolation, with our own scripts for the force constants and sums", "known_error": "In our tests of r²SCAN on insulators without moments, the highest optical frequency at Γ, without any longitudinal shift, was typically 1.3% from the measured one (91 crystals) and the entropy at 298 K 1.2% (62), with nine in ten within about 6 and 4%, but one soft polar mode was 30% too low."}, "notes": ["The force constants are from frozen waves at 4 distinct wavevectors, on a superlattice that is at least 11 Å across.", "The LO–TO splitting is from Born charges and ε∞ found by perturbation theory with r²SCAN.", "The optical frequencies at Γ are without the shift of the longitudinal modes.", "The sums over the modes are given whether or not the crystal survives to each temperature, and leave out anharmonicity and thermal expansion.", "An instability between the calculated wavevectors could be missed, as could a weak one to a uniform strain.", "The Debye temperature is that of a Debye spectrum with the same mean frequency, and can lie far from the usual one, which rests on the sound waves.", "The dispersion's lines are in the reciprocal axes of the conventional cell, and run from Γ up to the wave that doubles the primitive cell. A point with * is interpolated, which is least sure for the lowest branches, and can make a real mode imaginary. At ζ = 0 the longitudinal modes have their shift for that direction.", "Wavevectors q are in the reciprocal axes of the conventional cell. After ≡ comes the shortest equivalent one.", "The remaining notes are on the crystal's structure and ground state.", "The gap in r²SCAN+rVV10 is typically 20 to 30% too narrow, by our tests."], "values": {"has_imaginary_modes": false, "highest_frequency_cm-1": 259, "optical_frequencies_at_gamma_cm-1": [60, 60, 81, 99, 99, 99, 120, 120, 120, 121, 126, 131, 137, 137, 169, 179, 188, 188, 189, 191, 198, 198, 199, 203, 203, 206, 213], "highest_longitudinal_frequency_at_gamma_cm-1": 259, "frequencies_at_zone_boundary_cm-1": {"q = (1/2, 1/2, 0)": [55, 57, 57, 76, 77, 77, 84, 86, 103, 109, 112, 114, 117, 121, 130, 133, 142, 166, 176, 183, 187, 192, 194, 199, 200, 203, 206, 209, 230, 243], "q = (0, 0, 1) ≡ (1, 0, 0)": [56, 56, 65, 71, 71, 77, 86, 86, 88, 89, 92, 92, 120, 141, 141, 156, 156, 168, 180, 183, 190, 190, 194, 194, 195, 205, 209, 209, 219, 221], "q = (1/2, 0, 1/2)": [57, 65, 75, 83, 85, 95, 103, 108, 109, 121, 124, 126, 128, 143, 144, 146, 158, 163, 165, 168, 172, 187, 188, 195, 199, 208, 220, 228, 240, 247]}, "dispersion_cm-1": {"(ζ, 0, 0)": {"ζ = 0": [0, 0, 0, 60, 81, 93, 99, 99, 101, 120, 120, 121, 122, 126, 131, 137, 141, 169, 179, 188, 189, 191, 197, 198, 199, 200, 203, 206, 213, 259], "ζ = 1/2*": [42, 47, 61, 71, 76, 81, 84, 90, 99, 106, 113, 114, 119, 122, 127, 143, 152, 168, 169, 189, 191, 192, 194, 195, 198, 203, 204, 208, 222, 246], "ζ = 1": [56, 56, 65, 71, 71, 77, 86, 86, 88, 89, 92, 92, 120, 141, 141, 156, 156, 168, 180, 183, 190, 190, 194, 194, 195, 205, 209, 209, 219, 221]}, "(ζ, ζ, 0)": {"ζ = 0": [0, 0, 0, 60, 81, 93, 99, 99, 101, 120, 120, 121, 122, 126, 131, 137, 141, 169, 179, 188, 189, 191, 197, 198, 199, 200, 203, 206, 213, 259], "ζ = 1/4*": [31, 40, 58, 68, 75, 84, 90, 99, 101, 105, 108, 111, 119, 125, 135, 143, 150, 167, 178, 181, 187, 191, 196, 199, 200, 202, 203, 209, 219, 253], "ζ = 1/2": [55, 57, 57, 76, 77, 77, 84, 86, 103, 109, 112, 114, 117, 121, 130, 133, 142, 166, 176, 183, 187, 192, 194, 199, 200, 203, 206, 209, 230, 243]}, "(0, 0, ζ)": {"ζ = 0": [0, 0, 0, 60, 60, 81, 99, 99, 99, 120, 120, 121, 121, 126, 131, 137, 137, 172, 179, 188, 188, 189, 198, 198, 199, 203, 203, 206, 213, 257], "ζ = 1/2*": [44, 52, 62, 67, 83, 105, 109, 110, 113, 122, 126, 128, 130, 145, 151, 151, 152, 164, 169, 170, 173, 188, 188, 195, 196, 215, 227, 228, 232, 233], "ζ = 1": [56, 56, 65, 71, 71, 77, 86, 86, 88, 89, 92, 92, 120, 141, 141, 156, 156, 168, 180, 183, 190, 190, 194, 194, 195, 205, 209, 209, 219, 221]}}, "density_of_states": {"bin_width_cm-1": 20, "percent_of_modes": [0, 1, 5, 9, 10, 13, 12, 7, 10, 16, 8, 6, 3]}, "mean_frequency_cm-1": 145, "mean_frequency_by_element_cm-1": {"Ca": 178, "Ge": 101, "Se": 126}, "debye_temperature_of_the_mean_frequency_K": 277, "widest_gap_cm-1": 0, "zero_point_energy_meV_per_atom": 26.9, "vibrational_free_energy_meV_per_atom": {"50 K": 26, "100 K": 22, "200 K": 0, "298 K": -33, "600 K": -177, "1000 K": -427}, "vibrational_entropy_J_per_K_mol_atoms": {"50 K": 4.1, "100 K": 13.2, "200 K": 27.3, "298 K": 36.6, "600 K": 53.6, "1000 K": 66.3}, "isochoric_heat_capacity_J_per_K_mol_atoms": {"50 K": 8.5, "100 K": 17.4, "200 K": 22.6, "298 K": 23.8, "600 K": 24.7, "1000 K": 24.8}, "isochoric_specific_heat_at_298_K_J_per_g_K": 0.38, "mean_on_site_force_constant_N_per_m": {"Ca": 80, "Ge": 58, "Se": 83}, "rms_displacement_along_one_axis_at_298_K_Å": {"Ca": 0.099, "Ge": 0.137, "Se": 0.097}, "rms_displacement_along_one_axis_at_0_K_Å": {"Ca": 0.052, "Ge": 0.054, "Se": 0.044}, "rms_displacement_by_axis_at_298_K_Å": {"Ca": {"c": 0.1, "perpendicular to c": 0.099}, "Ge": {"c": 0.105, "perpendicular to c": 0.15}, "Se": {"c": 0.095, "perpendicular to c": 0.097}}}, "structure": {"cell": {"a": 9.286, "c": 5.893}, "sites": [["Ca", "8c", 0.1008, 0.3004, 0], ["Ge", "2a", 0, 0, 0.4677], ["Se", "2a", 0, 0, 0.035], ["Se", "8c", 0.0987, 0.2963, 0.4988]], "relaxed_in": "r²SCAN+rVV10", "starting_structure": "a calculated one from the Alexandria database"}, "ground_state": {"method": "r²SCAN+rVV10", "program": "dft", "energy_above_hull_meV_per_atom": 36, "magnetic_order": "none"}, "notes_on_the_results": {"notes": ["The zone's boundary is listed only where a wave doubles the cell. The softest mode there has 47% of its kinetic energy on Se, 31% on Ge and 22% on Ca. Ge moves furthest.", "The spectrum has no gap wider than 6 cm⁻¹."]}, "run_times": {"this_property": ["r²SCAN+rVV10 single point, 72 runs: from 12 s (10 atoms, 128 k-points) to 32 s (20 atoms, 64 k-points) on 16 vCPUs (AMD EPYC), summing to 27 min.", "r²SCAN DFPT permittivity and Born charges with their ground state (10 atoms, 81 k-points, 192-point k-mesh for the density and further k-points of its own for the field's response): 46 s on 16 vCPUs (AMD EPYC).", "phonopy, phonon spectrum and thermal properties from given force constants (10 atoms): 3 s on 4 vCPUs (AMD EPYC).", "phonopy, phonon density of states from given force constants (10 atoms): 2 s on 4 vCPUs (AMD EPYC).", "phonopy, phonon dispersion from given force constants (10 atoms): 1 s on 4 vCPUs (AMD EPYC).", "Together these used 7.4 vCPU-hours."]}}